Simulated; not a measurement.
{"formula": "C6H10N4O4", "space_group": "P-1", "property": "relaxed structure and formation energy", "method": {"name": "r²SCAN+rVV10", "program": "dft", "known_error": "On molecular and organic crystals with hydrogen in our tests, none with a Hubbard U, it put 14 formation energies 0.1 eV per atom below their measured enthalpies, and made volumes 5% too small, on average. Its competing phases and elements may have used any of our builds. Put on one zero, their energies agreed within 0.13 meV per atom in nine of ten, but about one magnetic run in fifty ended in another state."}, "notes": ["The hull is built from a list of measured and predicted phases of these elements, in the same method. Most of those were relaxed by a learned potential and then loosely by DFT, which in a few left the potential's cell as it was.", "The formation energy leaves out zero-point energy, which matters with so much hydrogen, and in our tests those of compounds rich in N–H bonds lay 0.06 to 0.19 eV per atom below their measured enthalpies.", "The cohesive energy is relative to free atoms, and not to free molecules.", "An organic compound can lie far above the hull and still keep, since its bonds change only over high barriers.", "The groups are judged by their atoms' distances, and leave out bonds to metals.", "A label such as C1 counts that element's sites, in the structure's order.", "The formation energy is relative to graphite, H₂ molecules, O₂ molecules and N₂ molecules."], "caution": "Some of these results are doubtful; see the notes after them.", "values": {"formation_energy_eV_per_atom": -0.364, "energy_above_hull_meV_per_atom": 257, "cohesive_energy_eV_per_atom": 4.54, "band_gap_eV": 1.74, "gap_is_direct": false, "least_direct_gap_eV": 1.77, "density_g_per_cm3": 1.64, "volume_Å3_per_atom": 8.52, "magnetic_order": "none", "covalent_groups_of_non_metals_per_formula_unit": {"C6H8N4O3": 1, "H2O": 1}, "dimensions_of_bonding": 0, "is_polar": false, "nearest_neighbours_Å": {"H–O": 0.97, "H–N": 1.01, "C–H": 1.08, "C–O": 1.22, "O–N": 1.27, "C–N": 1.3}, "neighbours": {"C1": "3 H (1 at 1.08 and 2 at 1.09 Å) and 1 O at 1.45 Å", "C2": "3 H at 1.09 Å and 1 N at 1.47 Å", "C3": "2 N at 1.30 and 1.36 Å and 1 O at 1.31 Å", "C4": "1 O at 1.22 Å, 1 N at 1.40 Å and 1 C at 1.45 Å", "C5": "2 N at 1.31 and 1.35 Å and 1 C at 1.44 Å", "C6": "1 N at 1.34 Å and 2 C at 1.44 and 1.45 Å", "H1, H2, H3, H4, H5 and H6": "1 C at 1.08 to 1.09 Å", "H7 and H8": "1 N at 1.01 to 1.02 Å, facing 1 O at 1.80 to 1.93 Å (N–H···O 125 to 172°)", "H9": "1 O at 0.98 Å, facing 1 N at 1.94 Å (O–H···N 172°)", "H10": "1 O at 0.97 Å, facing 1 O at 1.87 Å (O–H···O 162°)", "O1": "2 C at 1.31 and 1.45 Å (117° apart)", "O2": "1 C at 1.22 Å", "O3": "1 N at 1.27 Å", "O4": "2 H at 0.97 and 0.98 Å (106° apart)", "N1": "3 C (1 at 1.36, 1 at 1.40 and 1 at 1.47 Å)", "N2": "2 C at 1.30 and 1.35 Å (118° apart)", "N3": "2 H at 1.01 and 1.02 Å (120° apart) and 1 C at 1.31 Å", "N4": "1 O at 1.27 Å and 1 C at 1.34 Å (O–N–C 118°)"}, "lowest_mixture_of_other_formulas": [{"formula": "NH4CH2O2N", "space_group": "Ibam", "share_of_atoms": 0.573, "formation_energy_eV_per_atom": -0.731, "structure_is_from": "the Materials Project"}, {"formula": "NH4HCO3", "space_group": "Pccn", "share_of_atoms": 0.208, "formation_energy_eV_per_atom": -0.965, "structure_is_from": "the Materials Project"}, {"formula": "C", "share_of_atoms": 0.177}, {"formula": "N2", "space_group": "P4_2/mnm", "share_of_atoms": 0.042, "formation_energy_eV_per_atom": -0.047, "structure_is_from": "the Materials Project"}], "energy_above_that_mixture_meV_per_atom": 257}, "measured": ["Measured at 293 K: a = 7.415 Å, b = 7.419 Å, c = 8.759 Å, α = 87.76°, β = 87.45° and γ = 69.21° (Low et al., Acta Crystallographica C, 1994; COD 2009954). The relaxed volume is 9.1% smaller. In the measured cell, the relaxed fractional coordinates put every atom but H within 0.17 Å of its measured place, and every H within 0.24 Å. A measured place of H is often rough, above all where it was found with X-rays, which hardly see H and put it too near the atom that it is bonded to.", "Measured: volume 9.37 Å³/atom (293 K, diffraction).", "Measured: volume 9.47 Å³/atom (150 K, diffraction)."], "structure": {"cell": {"a": 7.06, "b": 7.341, "c": 8.51, "alpha": 88.39, "beta": 85.49, "gamma": 68.49}, "sites": [["C", "2i", 0.1495, 0.1106, 0.1085], ["C", "2i", 0.1569, 0.574, 0.2419], ["C", "2i", 0.185, 0.8836, 0.3153], ["C", "2i", 0.248, 0.6276, 0.5072], ["C", "2i", 0.2735, 0.9509, 0.5523], ["C", "2i", 0.2928, 0.7596, 0.6097], ["H", "2i", -0.0038, 0.6298, 0.2177], ["H", "2i", 0.0408, 0.2363, 0.1731], ["H", "2i", 0.1146, 0.1135, 0.9867], ["H", "2i", 0.1976, 0.4292, 0.294], ["H", "2i", 0.2508, 0.5691, 0.1332], ["H", "2i", 0.3048, 0.1037, 0.1172], ["H", "2i", 0.2929, 0.2129, 0.5957], ["H", "2i", 0.3544, 0.0407, 0.7498], ["H", "2i", 0.3823, 0.423, 0.823], ["H", "2i", 0.4774, 0.2916, 0.9657], ["O", "2i", 0.1313, 0.9317, 0.1715], ["O", "2i", 0.2563, 0.4629, 0.5448], ["O", "2i", 0.3937, 0.7905, 0.8476], ["O", "2i", 0.405, 0.2954, 0.8722], ["N", "2i", 0.1949, 0.6997, 0.3564], ["N", "2i", 0.2181, 0.0082, 0.4054], ["N", "2i", 0.3066, 0.0789, 0.6404], ["N", "2i", 0.3527, 0.6844, 0.7512]], "relaxed_in": "r²SCAN+rVV10", "before_relaxation": {"source": "a measured one from the Crystallography Open Database", "space_group": "P-1", "cell": {"a": 7.415, "b": 7.419, "c": 8.759, "alpha": 87.76, "beta": 87.45, "gamma": 69.21}, "sites": [["C", "2i", 0.1344, 0.1192, 0.1172], ["C", "2i", 0.1561, 0.5814, 0.2594], ["C", "2i", 0.1833, 0.8925, 0.3238], ["C", "2i", 0.2543, 0.6407, 0.5144], ["C", "2i", 0.2738, 0.9621, 0.5526], ["C", "2i", 0.2968, 0.7725, 0.6116], ["H", "2i", 0.006, 0.635, 0.23], ["H", "2i", 0.028, 0.243, 0.17], ["H", "2i", 0.106, 0.12, 0.997], ["H", "2i", 0.192, 0.441, 0.315], ["H", "2i", 0.245, 0.57, 0.156], ["H", "2i", 0.277, 0.125, 0.129], ["H", "2i", 0.283, 0.237, 0.582], ["H", "2i", 0.364, 0.046, 0.745], ["H", "2i", 0.381, 0.417, 0.824], ["H", "2i", 0.476, 0.276, 0.956], ["O", "2i", 0.1279, 0.9373, 0.182], ["O", "2i", 0.2679, 0.4757, 0.5522], ["O", "2i", 0.3963, 0.8079, 0.8428], ["O", "2i", 0.4027, 0.2935, 0.875], ["N", "2i", 0.1968, 0.7101, 0.3672], ["N", "2i", 0.2152, 0.0178, 0.4081], ["N", "2i", 0.3067, 0.091, 0.6349], ["N", "2i", 0.3571, 0.6995, 0.7518]]}}, "notes_on_the_results": {"notes": ["DFT reaches this structure both by itself and after a learned potential has taken the relaxation's first steps. No distortion of lower symmetry was looked for, except any that an order of spins or orbitals brings, so the crystal may be unstable against one.", "Its volume ends 9% smaller than in the measured structure from which it began. The calculation leaves out thermal and zero-point expansion.", "The strongest bonds, judged by their lengths, form separate C₆H₈O₃N₄ and H₂O groups, and the shortest contact between those is H–O at 1.80 Å. That joins two of one kind of part, and not parts of different kinds. Between atoms other than H it is O–O at 2.81 Å.", "Another structure of this formula, a measured one (COD 4504947) in space group P-1 too, made of separate C₃H₃O₃N₃ and C₃H₇ON groups, lies 148 meV per atom below the crystal. That structure has a formation energy of −0.512 eV per atom and 8.9 Å³ per atom, and is listed with 48 atoms in its primitive cell. On its own mesh of k-points, that structure's gap is 4.0 eV in r²SCAN+rVV10.", "The relaxed crystal is itself among the listed phases, and the Materials Project or the COD lists a sample in its space group.", "No moments survive from a start with parallel spins.", "The band gap is indirect, from the zone-boundary point k = (0.5, 0, 0.5) to the zone-boundary point k = (0, 0, 0.5). The least direct gap lies at the zone-boundary point k = (0, 0, 0.5). Here k is in the reciprocal axes of the conventional cell.", "In our tests on crystals of molecules, so narrow a gap in r²SCAN+rVV10 was typically 25 to 40% narrower than HSE06's, which may itself be too narrow."]}, "run_times": {"relaxation_and_ground_state": ["The learned potential PET-MAD, first guess at the structure, which DFT may not use (48 atoms): 34 s on 4 vCPUs (AMD EPYC).", "r²SCAN+rVV10 single point, 2 runs (48 atoms, 3×3×3 k-mesh, spin-polarised): 11 s each on 16 vCPUs (AMD EPYC).", "r²SCAN+rVV10 relaxation, 5 runs (48 atoms): from 6 s (24 k-points, 2 steps) to 34 s (3×3×3 k-mesh, 17 steps) on 16 vCPUs (AMD EPYC), summing to 88 s.", "r²SCAN+rVV10 single point with band energies, 2 runs (48 atoms, 24 k-points): 11 s (bands at 23 k-points) and 14 s (bands at 105 k-points) on 16 vCPUs (AMD EPYC).", "Together these used 38 vCPU-minutes."]}}